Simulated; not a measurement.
{"formula": "PdCu2AgAu", "space_group": "C2/m", "property": "orbital make-up of the electronic states", "method": {"name": "r²SCAN, with Löwdin's projections of the states", "program": "our DFT code", "known_error": "In our tests on 61 crystals, our DFT code and VASP agreed within 0.05 eV on a centre and 1 point on a share nine times in ten, but another choice of orbitals often changes a share by 10 to 60% of itself, and typically moves a centre by 0.1 eV, or by 0.3 for an early metal's d and 0.7 for a metal's p."}, "notes": ["Our DFT code projects the states on free atoms' orbitals, made orthogonal by Löwdin's method, and our own script averages over energy, so counts and shares are approximate.", "A shell's centre is the mean energy of the middle 80% of its filled states, over all its element's atoms, and its marks are the means around their 10% and 90% points. Its count includes its share of the bonds, so a formally empty shell has one too.", "Energies are from the Fermi level, and states are counted down to −12 eV. A shell may have gaps between its marks, so its centre is a mean and needn't be a level. Weight in a distant band can pull a mark far out, and the centre too.", "Densities of states are of both spins, and are converged to about 5%, except beside narrow peaks and in dips. Those at the Fermi level are averaged over about 0.1 eV, so beside a steep edge they take in its tail.", "These states are calculated without spin–orbit coupling, which would split Au 5d."], "caution": "Some of these results are doubtful; see the notes after them.", "structure": {"cell": {"a": 8.845, "b": 3.953, "c": 8.361, "beta": 93.72}, "sites": [["Pd", "4i", 0.0626, 0, 0.3575], ["Cu", "4i", 0.1499, 0, 0.0516], ["Cu", "4i", 0.3564, 0, 0.4524], ["Ag", "4i", 0.4478, 0, 0.1482], ["Au", "4i", 0.2453, 0, 0.7474]], "relaxed_in": "r²SCAN", "starting_structure": "a calculated one from the Alexandria database"}, "values": {"filled_shells": {"Pd 4d": {"electrons_per_atom": 9.5, "centre_eV": -2.54, "lower_mark_eV": -5.0, "upper_mark_eV": -1.0}, "Cu 3d": {"electrons_per_atom": 9.8, "centre_eV": -2.41, "lower_mark_eV": -4.0, "upper_mark_eV": -1.4}, "Ag 4d": {"electrons_per_atom": 9.8, "centre_eV": -4.95, "lower_mark_eV": -6.3, "upper_mark_eV": -2.8}, "Au 5d": {"electrons_per_atom": 9.8, "centre_eV": -4.64, "lower_mark_eV": -6.1, "upper_mark_eV": -2.1}}, "states_at_the_fermi_level_per_eV_per_atom": 0.29, "mean_states_per_eV_per_atom_in_ranges_from_the_fermi_level": {"−1.5 to 0 eV": 0.89, "−0.3 to 0 eV": 0.3, "0 to 0.3 eV": 0.29, "0 to 1.5 eV": 0.28}, "shares_at_the_fermi_level_percent": {"Pd 4d": 20, "Cu 3d": 14, "Au 5d": 5, "Ag 4d": 3, "the rest": 58}, "states_at_the_fermi_level_per_eV_per_atom_of_its_element": {"Pd 4d": 0.29, "Cu 3d": 0.099, "Ag 4d": 0.049, "Au 5d": 0.079}}, "ground_state": {"method": "r²SCAN", "program": "our DFT code", "energy_above_hull_meV_per_atom": 74, "magnetic_order": "none"}, "notes_on_the_results": {"notes": ["Within 1.5 eV of the Fermi level the density of states, per eV and atom and averaged over about 0.1 eV, is highest (2.07) at −1.40 eV. Within 1.5 eV of the Fermi level it is lowest (0.27) at +1.35 eV.", "The rest of the states lies in shells that aren't named, such as most elements' outer s, or in no orbital, as between the atoms. At the Fermi level it is so large that the named shells are a poor description. Most metals' empty p shells aren't projected on, so their neighbours' counts and shares take in part of that weight."]}, "run_times": {"this_property": ["Our DFT code, r²SCAN single point with density of states (10 atoms, 500 k-points, 2,592-point k-mesh for the density of states): 51 s on 16 vCPUs (AMD EPYC)."]}}